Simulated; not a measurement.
{"formula": "YMn6Al6", "space_group": "Imm2", "property": "Bader charges", "method": {"name": "r²SCAN, with Bader's analysis of the density", "program": "our DFT code", "known_error": "In our tests on over 100 crystals, our DFT code's and VASP's mean charges of an element differed by 0.01 e in the median, and by about 0.3 e at most, in perchlorates, where our DFT code's match a calculation with all the electrons."}, "notes": ["Sites are numbered by element in the order of the structure's list, and are given only where an element's atoms differ by 0.05 e or more.", "A Bader charge is not an oxidation state: in a salt it's usually smaller, and in an alloy it also counts how the atoms share the space.", "Our own script averages the atoms' charges, and gives any maximum of the density on a bond between two like atoms of a non-metal or metalloid to those atoms.", "Electrons between the atoms, as in an electride, count as an atom's unless the density has a maximum there.", "The remaining notes are on the crystal's structure and ground state.", "r²SCAN can give a metal moments that are too large, or that the real one lacks, and can choose the wrong order.", "r²SCAN's large moments on Mn made several metals' volumes over 5% too large in our tests."], "structure": {"cell": {"a": 8.761, "b": 9.01, "c": 5.141}, "sites": [["Y", "2a", 0, 0, 0], ["Mn", "4c", 0.2366, 0, 0.4898], ["Mn", "8e", 0.249, 0.2547, 0.76], ["Al", "4c", 0.3437, 0, 0.9714], ["Al", "4d", 0, 0.1941, 0.5103], ["Al", "4d", 0, 0.3509, 0.027]], "relaxed_in": "r²SCAN", "starting_structure": "a calculated one from the Materials Project"}, "values": {"mean_charges_e": {"Y": 1.59, "Mn": -0.58, "Al": 0.32}, "charges_of_unlike_sites_e": {"Mn1": -0.45, "Mn2": -0.65, "Al1": 0.34, "Al2": 0.25, "Al3": 0.37}, "mean_basin_volumes_Å3": {"Y": 15.4, "Mn": 16.6, "Al": 14.6}}, "ground_state": {"method": "r²SCAN", "program": "our DFT code", "energy_above_hull_meV_per_atom": 33, "magnetic_order": "antiferromagnetic"}, "notes_on_the_results": {"notes": ["The remaining notes are on the crystal's structure and ground state.", "The crystal's relaxation began in space group Immm with 13 atoms in the primitive cell, and didn't keep that symmetry."]}, "run_times": {"this_property": ["Our DFT code, r²SCAN single point with Bader charges (26 atoms, 224 k-points, spin-polarised): 79 s on 16 vCPUs (AMD EPYC)."]}}